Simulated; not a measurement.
{"material": "amorphous SiO₂/largely crystalline HfO₂ with an oxide layer of 50% Be and 50% Ce", "family": "dipole layers between amorphous silica and largely crystalline hafnia", "design": {"dopant": "Be", "codopant": "Ce", "share": 50}, "added_cations_1e14_per_cm2": {"Be": 3.63, "Ce": 3.63}, "method": "Learned potentials made this structure. NEP89 quenched the two films, and PET-MAD relaxed them, and then, with every mass set to 25 u, melted the middle of the stack at 5000 K, held it at 3200 K for 4.5 ps, cooled it to 1400 K in 9 ps and then to 100 K, and relaxed it. r²SCAN at 500 eV (PAW, Γ point, dipole correction) then relaxed it for up to 12 steps, towards 0.12 eV/Å. Atoms tagged 0 stayed where the potentials put them, and those tagged 2 moved as one body. The undoped stacks' and crystalline oxides' values were calculated beforehand in the DFT code, with the same PAW files. A threshold shift is the vacuum step of a blank, which is the same stack with a layer of HfO₂, less this stack's.", "check_against_measurements": "This method missed its check: for six elements, differences between mean shifts were 0.32 V off, where 0.25 was allowed and predicting no change gives 0.44. That supports a large change's direction, and not its size. The other quantities are unchecked. No measured shift was compared for Be. No measured shift was compared for Ce.", "limits": "There is no silicon channel, gate metal or fixed charge, and the layer was put at the interface by hand. The potentials have no explicit long-range electrostatics. PET-MAD's energies favour large dipoles more than r²SCAN's do, so it probably exaggerates differences between layers. The slab's free faces can set its gap. The melt's height is fixed by an assumed volume for each oxide, which the added thickness mostly repeats.", "note": "This is one small glass. Its step scatters from glass to glass by 0.6 to 1.2 V, depending on the layer, so only the mean of many is a prediction. A state's shares are as the DFT code divides it among the atoms, and another division would give other shares.", "zero_of_the_shifts": "The blank only adds HfO₂ to HfO₂, which should shift nothing, yet its vacuum step lies 0.26 ± 0.05 V from that of the stack with no layer, for an unknown cause. So the zero of these shifts is unsure by about that much, and those from the blank were mostly more negative than the measured ones.", "threshold_shift_of_all_cells_V": {"mean": -0.338, "standard_error": 0.061, "cells": 125, "mean_from_the_stack_with_no_layer": -0.088}, "r2SCAN": {"vacuum_step_hafnia_less_silica_eV": -0.862, "slab_gap_eV": 1.274, "highest_filled_state_shares": {"O": 0.93, "Si": 0.0, "Hf": 0.03, "Ce": 0.01, "Be": 0.03}, "lowest_empty_state_shares": {"O": 0.03, "Si": 0.0, "Hf": 0.0, "Ce": 0.97, "Be": 0.0}, "threshold_shift_V": -0.979, "largest_force_left_eV_per_angstrom": 0.056, "dopants": {"Be": {"effective_coordination_number": 3.3, "oxygen_bond_angstrom": 1.597, "share_of_its_oxygens_on_Si": 0.23, "share_of_its_oxygens_on_Hf": 0.69}, "Ce": {"effective_coordination_number": 2.92, "oxygen_bond_angstrom": 2.063, "share_of_its_oxygens_on_Si": 0.57, "share_of_its_oxygens_on_Hf": 0.36}}, "Si_O_Si_bridges": 41, "oxygens_on_one_Si": 14, "O_O_bonds": 0}, "structure_from_the_learned_potentials": {"cell_angstrom": [10.5, 10.5, 29.0], "elements": "O Si O Si O O Si Si O Si O Si O O O O Si O O O O Si Si O O O Si O O O O O Si O O O O Si O O O O Si O O Si Si Si O O O Si O O Si O O O O O O Si Si O O O O O Si Si Si Si O Hf O O Hf O O O Hf Hf O O O Hf O Hf O Hf O O Hf O O O O Hf O O O O O Hf Hf O O Hf Hf O O Hf Hf O Hf O O Hf O O O O O O O O Hf O Hf O Hf O O O O O O Hf O O O Hf Hf Hf Ce O O O Be O Ce Be Be Ce O O Be O Ce O O O O O", "tags": "00111000011111000101011110011001010101110110101111110011011000000000001111222222211212111121222212111111212122222222212111122221112212121111211111111111111111111111", "positions_angstrom": [[10.264, 2.8, 5.621], [2.263, 7.018, 7.166], [4.569, 5.043, 12.164], [7.408, 2.238, 10.741], [3.752, 7.591, 10.957], [3.798, 2.827, 8.411], [10.419, 5.594, 7.661], [8.931, 3.667, 6.13], [3.517, 6.931, 6.163], [6.061, 5.671, 11.733], [4.422, 0.992, 10.203], [4.438, 2.572, 9.895], [0.853, 0.764, 16.337], [5.467, 9.364, 11.125], [2.628, 7.058, 8.746], [5.298, 7.05, 7.986], [6.586, 6.3, 8.579], [9.261, 5.021, 18.285], [7.691, 7.498, 8.644], [9.041, 6.784, 10.892], [1.378, 5.684, 6.982], [9.277, 8.211, 16.043], [4.772, 8.218, 12.014], [8.834, 2.61, 10.023], [0.791, 0.039, 11.224], [4.754, 1.205, 6.469], [3.985, 2.627, 6.806], [7.098, 0.67, 10.514], [1.755, 10.227, 13.775], [5.816, 10.239, 8.44], [1.142, 0.468, 6.251], [5.988, 7.187, 12.345], [9.658, 3.0, 8.691], [6.416, 9.59, 13.814], [2.437, 2.69, 6.258], [2.068, 4.029, 13.064], [10.167, 6.987, 8.438], [10.298, 1.958, 16.113], [3.355, 3.233, 10.882], [0.375, 8.642, 16.087], [7.506, 3.908, 5.344], [1.159, 8.052, 10.638], [5.695, 0.0, 10.041], [3.308, 9.922, 7.561], [3.903, 9.265, 16.025], [5.055, 7.336, 6.399], [0.507, 9.458, 10.086], [9.068, 7.577, 9.493], [6.23, 5.786, 10.095], [6.031, 3.0, 10.178], [9.436, 9.12, 9.835], [3.059, 4.508, 11.823], [1.452, 8.335, 6.658], [1.031, 9.946, 8.658], [2.402, 7.061, 10.328], [3.97, 8.435, 13.405], [5.306, 8.948, 6.176], [2.151, 5.603, 11.009], [7.367, 5.021, 12.413], [5.923, 6.235, 5.534], [10.247, 4.506, 8.843], [1.723, 9.815, 7.236], [6.281, 4.722, 6.105], [6.855, 5.044, 7.594], [4.933, 3.802, 6.177], [8.547, 2.899, 7.513], [9.44, 5.187, 6.44], [0.447, 2.175, 8.106], [0.943, 2.064, 6.537], [4.836, 10.209, 7.134], [0.556, 0.257, 12.828], [0.635, 3.349, 13.552], [6.098, 4.707, 18.334], [0.854, 9.578, 17.99], [0.642, 6.499, 23.593], [0.637, 8.941, 23.654], [9.391, 2.553, 23.232], [2.388, 6.548, 21.634], [4.137, 6.498, 23.591], [2.389, 1.301, 21.65], [2.388, 7.794, 23.223], [0.583, 4.151, 18.449], [0.469, 1.887, 12.912], [9.388, 9.273, 21.841], [5.953, 0.199, 18.045], [5.891, 2.553, 23.232], [7.691, 0.17, 19.993], [5.996, 1.497, 19.584], [1.066, 7.38, 13.493], [2.34, 6.874, 19.556], [5.885, 6.552, 21.633], [4.168, 0.184, 19.998], [0.641, 5.136, 22.116], [2.389, 4.019, 21.835], [7.64, 8.941, 23.656], [0.639, 3.698, 23.651], [4.621, 1.446, 14.951], [9.388, 7.797, 23.225], [9.433, 10.409, 18.149], [0.505, 7.98, 19.372], [5.974, 8.183, 17.691], [0.726, 3.082, 15.2], [2.047, 5.565, 17.927], [9.284, 6.685, 19.455], [4.139, 10.388, 22.132], [0.601, 2.727, 19.877], [9.392, 6.549, 21.637], [2.338, 8.465, 14.665], [7.64, 10.389, 22.135], [5.89, 4.024, 21.837], [7.64, 1.256, 23.609], [2.389, 2.551, 23.232], [0.639, 10.388, 22.133], [9.393, 4.019, 21.833], [7.642, 5.135, 22.114], [0.642, 1.254, 23.609], [4.137, 8.939, 23.653], [9.442, 1.478, 19.471], [4.14, 1.253, 23.608], [7.696, 2.688, 19.293], [3.989, 5.397, 19.991], [8.932, 1.723, 15.302], [7.559, 7.884, 19.645], [5.89, 9.277, 21.845], [7.642, 3.698, 23.647], [5.89, 1.305, 21.65], [5.888, 7.795, 23.223], [2.463, 8.148, 17.839], [7.626, 9.353, 18.249], [9.966, 2.565, 17.59], [4.139, 5.135, 22.116], [2.388, 9.274, 21.842], [7.612, 5.414, 20.064], [9.39, 1.3, 21.651], [3.912, 4.051, 16.091], [7.637, 6.501, 23.587], [0.796, 0.209, 19.853], [2.484, 1.578, 19.542], [0.655, 5.48, 20.035], [8.067, 9.366, 16.011], [4.138, 3.696, 23.648], [4.058, 4.339, 18.083], [4.245, 9.347, 18.2], [5.782, 6.602, 19.317], [7.8, 0.462, 14.01], [4.382, 2.66, 19.346], [8.913, 7.204, 14.83], [5.514, 6.092, 15.059], [8.298, 3.864, 12.708], [9.623, 10.067, 13.208], [5.695, 8.024, 15.254], [2.904, 6.726, 17.043], [7.542, 4.291, 18.923], [9.772, 6.716, 12.9], [8.979, 7.718, 17.586], [4.187, 7.977, 19.716], [4.144, 5.496, 15.504], [7.732, 2.446, 12.332], [3.062, 1.757, 15.836], [2.65, 0.237, 17.988], [4.331, 6.328, 17.644], [2.99, 6.664, 15.485], [9.818, 4.249, 13.154], [2.325, 2.946, 17.959]]}, "structure_after_r2SCAN": {"cell_angstrom": [10.5, 10.5, 29.0], "elements": "O Si O Si O O Si Si O Si O Si O O O O Si O O O O Si Si O O O Si O O O O O Si O O O O Si O O O O Si O O Si Si Si O O O Si O O Si O O O O O O Si Si O O O O O Si Si Si Si O Hf O O Hf O O O Hf Hf O O O Hf O Hf O Hf O O Hf O O O O Hf O O O O O Hf Hf O O Hf Hf O O Hf Hf O Hf O O Hf O O O O O O O O Hf O Hf O Hf O O O O O O Hf O O O Hf Hf Hf Ce O O O Be O Ce Be Be Ce O O Be O Ce O O O O O", "tags": "00111000011111000101011110011001010101110110101111110011011000000000001111222222211212111121222212111111212122222222212111122221112212121111211111111111111111111111", "positions_angstrom": [[10.264, 2.8, 5.621], [2.263, 7.018, 7.166], [4.609, 5.131, 12.142], [7.424, 2.308, 10.729], [3.781, 7.68, 10.911], [3.798, 2.827, 8.411], [10.419, 5.594, 7.661], [8.931, 3.667, 6.13], [3.517, 6.931, 6.163], [6.104, 5.744, 11.722], [4.458, 1.04, 10.221], [4.462, 2.612, 9.886], [0.97, 1.06, 16.154], [5.564, 9.404, 11.056], [2.628, 7.058, 8.746], [5.298, 7.05, 7.986], [6.586, 6.3, 8.579], [9.446, 5.377, 18.073], [7.691, 7.498, 8.644], [9.055, 6.778, 10.866], [1.378, 5.684, 6.982], [9.434, 8.539, 15.864], [4.833, 8.305, 11.94], [8.858, 2.648, 10.03], [0.757, 0.142, 11.156], [4.754, 1.205, 6.469], [3.985, 2.627, 6.806], [7.136, 0.748, 10.476], [1.843, 10.445, 13.618], [5.816, 10.239, 8.44], [1.142, 0.468, 6.251], [6.04, 7.274, 12.261], [9.658, 3.0, 8.691], [6.568, 9.678, 13.74], [2.437, 2.69, 6.258], [2.165, 4.154, 13.034], [10.167, 6.987, 8.438], [10.398, 2.245, 15.963], [3.392, 3.308, 10.86], [0.531, 8.939, 15.891], [7.506, 3.908, 5.344], [1.165, 8.109, 10.645], [5.738, 0.068, 10.018], [3.308, 9.922, 7.561], [4.09, 9.492, 15.831], [5.055, 7.336, 6.399], [0.488, 9.5, 10.081], [9.068, 7.586, 9.477], [6.245, 5.784, 10.083], [6.049, 3.055, 10.154], [9.426, 9.125, 9.848], [3.122, 4.6, 11.771], [1.452, 8.335, 6.658], [1.031, 9.946, 8.658], [2.422, 7.137, 10.321], [4.057, 8.632, 13.304], [5.306, 8.948, 6.176], [2.177, 5.679, 10.992], [7.393, 5.105, 12.414], [5.923, 6.235, 5.534], [10.247, 4.506, 8.843], [1.723, 9.815, 7.236], [6.281, 4.722, 6.105], [6.855, 5.044, 7.594], [4.933, 3.802, 6.177], [8.547, 2.899, 7.513], [9.44, 5.187, 6.44], [0.447, 2.175, 8.106], [0.943, 2.064, 6.537], [4.836, 10.209, 7.134], [0.578, 0.443, 12.749], [0.693, 3.528, 13.43], [6.316, 5.146, 18.073], [1.054, 9.989, 17.762], [0.846, 6.957, 23.35], [0.841, 9.399, 23.412], [9.595, 3.011, 22.989], [2.591, 7.006, 21.392], [4.341, 6.956, 23.349], [2.592, 1.758, 21.408], [2.592, 8.252, 22.981], [0.781, 4.537, 18.236], [0.538, 2.076, 12.79], [9.592, 9.731, 21.599], [6.156, 0.581, 17.808], [6.094, 3.011, 22.989], [7.882, 0.608, 19.76], [6.206, 1.911, 19.334], [1.14, 7.596, 13.409], [2.502, 7.3, 19.329], [6.089, 7.01, 21.391], [4.367, 0.617, 19.755], [0.845, 5.593, 21.874], [2.592, 4.476, 21.592], [7.843, 9.399, 23.414], [0.843, 4.155, 23.408], [4.836, 1.725, 14.912], [9.592, 8.254, 22.982], [9.627, 10.779, 17.963], [0.686, 8.394, 19.151], [6.187, 8.558, 17.52], [0.803, 3.368, 15.069], [2.284, 5.946, 17.73], [9.479, 7.078, 19.232], [4.343, 10.845, 21.89], [0.792, 3.153, 19.675], [9.595, 7.006, 21.395], [2.434, 8.736, 14.544], [7.844, 10.847, 21.892], [6.094, 4.481, 21.594], [7.844, 1.713, 23.367], [2.593, 3.008, 22.99], [0.843, 10.845, 21.89], [9.596, 4.477, 21.59], [7.846, 5.593, 21.871], [0.846, 1.712, 23.366], [4.341, 9.397, 23.41], [9.626, 1.892, 19.248], [4.344, 1.711, 23.365], [7.882, 3.112, 19.046], [4.202, 5.821, 19.727], [9.018, 2.028, 15.178], [7.777, 8.316, 19.476], [6.094, 9.735, 21.602], [7.846, 4.156, 23.404], [6.093, 1.762, 21.408], [6.092, 8.253, 22.981], [2.628, 8.522, 17.59], [7.82, 9.749, 18.066], [10.14, 2.917, 17.417], [4.342, 5.592, 21.873], [2.592, 9.731, 21.599], [7.803, 5.832, 19.818], [9.594, 1.758, 21.409], [4.012, 4.343, 15.86], [7.841, 6.958, 23.345], [1.028, 0.637, 19.586], [2.694, 1.978, 19.297], [0.85, 5.905, 19.79], [8.274, 9.726, 15.864], [4.342, 4.154, 23.406], [4.276, 4.761, 17.846], [4.447, 9.739, 17.958], [5.994, 7.017, 19.094], [7.8, 0.673, 14.016], [4.608, 3.066, 19.024], [9.016, 7.486, 14.707], [5.563, 6.23, 14.725], [8.361, 3.983, 12.641], [9.662, 10.304, 13.207], [5.777, 8.124, 15.168], [3.1, 7.079, 16.827], [7.774, 4.714, 18.654], [9.874, 6.877, 12.825], [9.132, 8.052, 17.397], [4.358, 8.384, 19.464], [4.18, 5.727, 15.179], [7.766, 2.561, 12.303], [3.212, 2.156, 15.64], [2.878, 0.646, 17.714], [4.568, 6.747, 17.314], [3.09, 6.911, 15.271], [9.889, 4.422, 13.014], [2.497, 3.336, 17.738]]}, "run_times": ["melt and quench of 2 cells with the learned potential PET-MAD, 64 runs (164 atoms): 2,115 to 5,025 s each on 4 vCPUs (AMD EPYC, Intel Xeon).", "r²SCAN relaxation, 128 runs (164 atoms): 393 to 2,494 s each on 16 vCPUs (AMD EPYC, Intel Xeon).", "HSE06 single point, 4 runs (164 atoms): 397 to 763 s each on 16 vCPUs (AMD EPYC)."]}